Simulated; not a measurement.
{"formula": "Ca2Pt3", "space_group": "Cmce", "property": "plasma frequency and Fermi velocity", "method": {"name": "r²SCAN", "program": "The DFT code and BoltzTraP2 26.3.1", "known_error": "In our tests on 28 metals, its plasma frequencies missed the measured ones by 13% in the median and were mostly too high, most of all in the magnets Fe and FeSn, at 1.7 and 2.6 times the measured."}, "notes": ["BoltzTraP2 interpolated the bands from 450 irreducible k-points. The sums over the Fermi surface are at 300 K, without spin–orbit coupling. The plasma frequency is Drude's, unscreened. All electrons are taken to have one mean free path λ, which isn't calculated. Correlations that make electrons heavier are left out."], "caution": "The crystal's structure or ground state is in some doubt; see the notes after the results.", "structure": {"cell": {"a": 5.4, "b": 9.489, "c": 8.217}, "sites": [["Ca", "8f", 0, 0.1563, 0.4068], ["Pt", "4a", 0, 0, 0], ["Pt", "8e", 0.25, 0.4022, 0.25]], "relaxed_in": "r²SCAN", "starting_structure": "a calculated one from the Open Quantum Materials Database"}, "values": {"plasma_frequency_eV": 3.43, "rms_fermi_velocity_1e5_m_per_s": 5.89, "resistivity_times_mean_free_path_1e-16_ohm_m2": 26.1, "lowest_plasma_frequency_eV": 2.27, "highest_plasma_frequency_eV": 4.39, "resistivity_times_mean_free_path_along_best_axis_1e-16_ohm_m2": 17.4, "resistivity_times_mean_free_path_along_worst_axis_1e-16_ohm_m2": 48.2}, "ground_state": {"method": "r²SCAN", "program": "dft", "energy_above_hull_meV_per_atom": 8, "magnetic_order": "none"}, "notes_on_the_results": {"notes": ["The plasma frequency is 4.39 eV along a, 3.29 along c and 2.27 along b, with a root mean square of 3.43. On their own k-mesh, these sums have 0.27 states per eV and atom at the Fermi level.", "The resistivity times λ is 17.4 × 10⁻¹⁶ Ω m² along a, 27.3 along c and 48.2 along b, with a harmonic mean of 26.1.", "The remaining notes are on the crystal's structure and ground state.", "The crystal lies 8 meV per atom above another structure of this formula, one from Alexandria in space group Immm."]}, "run_times": {"this_property": ["r²SCAN single point with band energies, 5 runs (10 atoms, 240 k-points): from 6 s (bands at 75 k-points) to 19 s (bands at 320 k-points) on 16 vCPUs, summing to 72 s.", "BoltzTraP2, band interpolation and Boltzmann transport, 3 runs (10 atoms): from 5 s (4 bands, 75 irreducible k-points) to 8 s (4 bands, 450 irreducible k-points) on 4 vCPUs (AMD EPYC), summing to 20 s.", "Together these used 21 vCPU-minutes."]}}